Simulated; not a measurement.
{"material": "amorphous Y₂O₃", "defect": "Ta in place of Y", "method": "These results are calculated by density functional theory, in the hybrid HSE06 unless a key names another functional. The film is modelled by 6 periodic cells, with no surface, which were chosen from 12 for a low energy and a wide gap. First the learned potential PET-MAD-S 1.6 quenched them from the melt at about 600 K/ps, with springs to keep hot anions from pairing. r²SCAN then aged each by keeping whichever of over 100 local disturbances lowered it, and r²SCAN+rVV10 relaxed it to zero stress. Plain r²SCAN then relaxed its atoms once more. Each site is a random Y atom of a cell. The film only relaxes about the defect, and isn't melted or annealed with it, so an impurity that was there during growth may be bonded otherwise. Our plane-wave PAW DFT code relaxed each charge at fixed volume and spin, first in r²SCAN (500 eV) from distorted starts and from the neighbouring charges' structures, and then in HSE06 (450 eV) from the best of those, at the k-point (¼, ¼, ¼), with Γ too for the band edges. Spin–orbit coupling and zero-point motion are left out. Charged cells have Kumagai and Oba's correction, and vertical levels that of Gake et al., both in our own code, with the film's dielectric constants from perturbation theory in r²SCAN, at Γ in one to three of its cells.", "known_error": "In our tests, mostly on vacancies, H and main-group guests in oxides and nitrides, a site's thermodynamic level in HSE06 moved by 0.05 eV in VASP at the same structures (root mean square), by 0.2 in a cell four times as large, and by 0.2 with 60% more starts, which moved a mean of six sites by 0.1. Most hardly moved, and a few by 1 eV or more. Those starts moved HSE06's vertical levels by 0.4 eV, and formation energies in both HSE06 and r²SCAN by 0.2, apart from two sites in Si₃N₄. Where we compared them, HSE06's gaps of such cells lay from about 1.5 eV under measured ones (SiO₂ and AlN) to about 1 over (Nb₂O₅), so whether a level near an edge is in a real film's gap isn't settled.", "check_against_measurements": "In HSE06, eleven vertical levels in amorphous oxides were 0.9 eV from measured absorption, photoemission and detrapping energies (root mean square), which misses our bar of 0.6, though an absorption also has the attraction that these leave out. The error in a change was 1.2 eV, against 2.1 for predicting none. HSE06's thermodynamic levels in two silicate glasses failed against redox potentials in melts: under 80% of pairs were in order, and changes were worse than predicting none. A melt compensates each charge and these cells don't, and the errors follow the defect's charge, by about 1 eV for each unit.", "definitions": "A level is the Fermi level at which two relaxed charges are equal in energy, whatever barrier lies between them. A vertical level keeps the atoms of its first charge, and has no attraction between electron and hole. Each method's edges are its own highest filled and lowest empty levels of the same cell with nothing added. They can be tail states, and they and the film's own traps can lie on the miscoordinated atoms that a fast quench leaves. U is the level at which a charge gains an electron less that at which it loses one. It is given only at sites where every carrier is on or beside the defect, and the spin on the Ta changes in both steps with no bond between anions made or broken, so its mean needn't be the difference of the mean levels. A carrier counts as spread if under about half of it lies in a sphere of 15 atoms' volume. So small a cell can't hold a shallow, hydrogen-like state. A state with no unpaired electron is spin-restricted. Each method has its own state of each charge, which is the lowest that it found, except that one with a spread carrier has to be 0.7 eV lower to count, and one with a carrier trapped elsewhere 0.5 eV. Charges that weren't tried can be lower, as the film itself can trap further carriers. A bond is any contact within 0.45 Å of the covalent radii's sum that no third atom bridges at over 80°. Formation energies have the Fermi level at the method's own valence edge, and exchange atoms with bcc Ta and hcp Y. They leave out what the glass itself gained, where undoing the defect shows a gain. If the Ta held all the change, its formal valence would be the charge plus 3. An atom's spin or share is that in its Voronoi cell.", "charges_tried": ["+2", "+1", "0", "−1"], "site": "2 of 6", "place_angstrom": [5.28, 8.99, 0.15], "bonds_of_the_Y_that_was_there_in_r2scan": "O at 2.22, O at 2.28, O at 2.28, O at 2.32, O at 2.35, O at 2.37 Å", "the_host_cells_atoms_by_number_of_bonds_in_r2scan": {"O": {"3": 4, "4": 47, "5": 11, "6": 1}, "Y": {"5": 3, "6": 27, "7": 12}}, "structure_before_relaxing_made_from_the_r2scan_host": {"lattice_angstrom": [[11.455, 0.092, 0.089], [0.092, 11.572, -0.126], [0.09, -0.124, 11.455]], "positions_angstrom": {"O1": [4.15, 7.59, 1.45], "O2": [3.32, 0.15, 6.39], "O3": [8.5, 4.75, 6.51], "O4": [3.83, 10.41, 1.2], "O5": [8.92, -0.12, 9.25], "O6": [6.04, 8.79, 7.03], "O7": [9.26, 0.54, 0.74], "O8": [3.21, 8.21, 4.24], "O9": [7.37, 13.41, 3.68], "O10": [1.26, 9.61, 11.35], "O11": [6.5, 11.57, 6.21], "O12": [5.16, 11.05, 3.72], "O13": [8.3, 5.73, 9.24], "O14": [3.01, 2.7, 5.67], "O15": [9.29, 10.28, 6.3], "O16": [1.17, 6.9, 1.52], "O17": [6.45, 7.54, 3.89], "O18": [9.6, 9.3, 11.13], "O19": [0.4, 8.62, 5.49], "O20": [8.01, 2.88, 9.54], "O21": [9.29, 7.41, 6.0], "O22": [3.98, 9.68, 9.86], "O23": [5.86, 2.96, 6.08], "O24": [5.26, 3.22, 8.71], "O25": [3.63, 4.9, 2.21], "O26": [6.92, 2.19, 1.05], "O27": [11.32, 3.53, 6.54], "O28": [2.97, 9.13, 7.36], "O29": [8.6, 8.38, 8.49], "O30": [8.04, 9.95, 3.77], "O31": [5.69, 5.8, 7.68], "O32": [11.65, 6.33, 7.05], "O33": [6.07, 7.44, 9.97], "O34": [3.59, 5.32, 4.93], "O35": [9.76, 6.69, 3.42], "O36": [2.46, 3.6, 8.33], "O37": [0.7, 0.8, 0.2], "O38": [7.3, 8.3, 1.05], "O39": [4.67, 4.47, 11.12], "O40": [4.44, 2.32, 3.11], "O41": [-0.59, 4.27, 9.55], "O42": [10.25, 3.59, 0.99], "O43": [6.17, 0.18, 9.04], "O44": [7.22, 5.12, 11.94], "O45": [0.8, 5.19, 4.1], "O46": [1.7, 10.59, 3.31], "O47": [2.89, 6.92, 9.91], "O48": [2.9, 0.8, 9.14], "O49": [0.15, 7.43, 9.55], "O50": [6.61, 10.89, 0.46], "O51": [6.46, 4.93, 3.2], "O52": [9.55, 3.8, 3.85], "O53": [9.9, 0.8, 3.59], "O54": [0.5, 0.48, 5.97], "O55": [8.9, 1.73, 6.65], "O56": [0.16, 10.06, 8.44], "O57": [1.88, 4.11, 11.0], "O58": [9.65, 6.49, 0.62], "O59": [10.59, 9.57, 2.28], "O60": [4.03, 1.57, 0.29], "O61": [0.95, 2.18, 3.07], "O62": [2.92, 6.2, 7.37], "O63": [-0.2, 1.56, 8.88], "Y64": [9.75, 3.48, 7.99], "Y65": [6.03, 9.42, 4.78], "Y66": [4.6, 6.49, 3.45], "Y67": [7.4, 3.78, 4.8], "Y68": [0.33, 2.67, 10.79], "Y69": [7.76, 6.56, 2.3], "Y70": [6.23, 4.97, 9.73], "Y71": [1.9, -1.37, 5.56], "Y72": [1.86, 8.81, 9.34], "Y73": [5.47, 3.79, 1.54], "Y74": [1.27, 5.49, 8.82], "Y75": [7.63, 10.21, 7.83], "Y76": [5.14, 0.53, 1.92], "Y77": [10.67, 8.26, 7.6], "Y78": [8.28, 7.58, 10.51], "Y79": [7.5, 0.82, 10.76], "Y80": [4.35, 10.89, 8.0], "Y81": [6.79, 1.95, 7.79], "Y82": [10.51, 11.75, 7.42], "Y83": [4.1, 4.32, 6.89], "Y84": [-0.35, 5.28, 2.22], "Y85": [9.95, 8.81, 4.38], "Y86": [8.99, 4.65, -0.48], "Y87": [1.83, 1.78, 7.3], "Y88": [1.93, 6.74, 5.53], "Y89": [11.24, 8.05, 11.92], "Y90": [11.06, 2.31, 4.8], "Y91": [4.47, 7.55, 8.27], "Y92": [2.95, 5.94, 0.39], "Y93": [11.67, 0.2, 2.39], "Y94": [2.51, 8.91, 2.22], "Y95": [10.78, 11.05, 10.46], "Y96": [3.64, 2.83, 10.08], "Y97": [8.29, 11.86, 4.87], "Y98": [7.64, 6.74, 7.28], "Y99": [2.63, 3.6, 3.69], "Y100": [8.83, 2.24, 2.2], "Y101": [10.34, 5.51, 5.44], "Y102": [4.73, 1.3, 5.06], "Y103": [2.81, -0.21, 11.18], "Y104": [8.48, 10.14, 1.53], "Ta105": [5.28, 8.99, 0.15]}}, "gap_in_hse06_ev": 5.22, "gap_in_r2scan_ev": 4.22, "levels": [{"charges": "+2/+1", "above_valence_edge_in_hse06_ev": 4.42, "below_conduction_edge_in_hse06_ev": 0.8, "above_valence_edge_in_r2scan_ev": 3.57}, {"charges": "+1/0", "above_valence_edge_in_hse06_ev": 4.11, "below_conduction_edge_in_hse06_ev": 1.11, "above_valence_edge_in_r2scan_ev": 3.52}, {"charges": "0/−1", "above_valence_edge_in_hse06_ev": 4.55, "below_conduction_edge_in_hse06_ev": 0.67, "above_valence_edge_in_r2scan_ev": 3.78}, {"charges": "+2/0", "above_valence_edge_in_hse06_ev": 4.27, "below_conduction_edge_in_hse06_ev": 0.95, "above_valence_edge_in_r2scan_ev": 3.55}], "vertical_levels": [{"from_charge": "+1", "to_charge": "+2", "above_valence_edge_in_hse06_ev": 2.94, "below_conduction_edge_in_hse06_ev": 2.28}, {"from_charge": "0", "to_charge": "+1", "above_valence_edge_in_hse06_ev": 2.74, "below_conduction_edge_in_hse06_ev": 2.48}, {"from_charge": "0", "to_charge": "−1", "above_valence_edge_in_hse06_ev": 5.49, "below_conduction_edge_in_hse06_ev": -0.27, "notes_on_hse06": ["Here it lies within the conduction band."]}, {"from_charge": "−1", "to_charge": "0", "above_valence_edge_in_hse06_ev": 3.51, "below_conduction_edge_in_hse06_ev": 1.72}], "u_by_charge_in_hse06_ev": {"+1": -0.31, "0": 0.44}, "gained_by_the_glass_itself_in_hse06_ev": 0.07, "gained_by_the_glass_itself_in_r2scan_ev": 0.04, "states_in_hse06": [{"charge": "+2", "unpaired_electrons": 0, "lowest_of_the_charges_tried_at_fermi_levels": "below 4.27 eV", "formation_energy_in_r2scan_ev": -2.3, "correction_included_in_hse06_ev": 0.37, "bonds_of_the_added_Ta": "O at 1.93, O at 1.96, O at 2.02, O at 2.04, O at 2.10, O at 2.13 Å", "unpaired_electrons_tried_in_either_method": [0], "starts": {"HSE06": 1, "r²SCAN": 9}, "largest_force_ev_per_angstrom": 0.038, "relaxed_positions_of_atoms_that_moved_over_0.15_angstrom": {"O1": [4.29, 7.77, 1.17], "O7": [9.1, 0.54, 0.71], "O10": [1.31, 9.58, 11.49], "O13": [8.17, 5.86, 9.35], "O22": [4.03, 9.71, 10.09], "O24": [5.21, 3.04, 8.68], "O26": [6.79, 2.08, 1.05], "O28": [3.0, 9.16, 7.5], "O31": [5.7, 5.76, 7.87], "O33": [5.99, 8.06, 10.07], "O38": [7.03, 8.4, 1.02], "O50": [6.44, 10.78, 0.34], "O58": [9.53, 6.63, 0.64], "Y70": [6.34, 4.63, 9.7], "Y78": [8.18, 7.74, 10.51], "Y86": [9.07, 4.83, -0.47], "Ta105": [5.26, 9.14, 0.16]}}, {"charge": "+1", "unpaired_electrons": 1, "carriers": "on or beside the defect", "formation_energy_in_r2scan_ev": 1.27, "correction_included_in_hse06_ev": 0.09, "bonds_of_the_added_Ta": "O at 2.06, O at 2.06, O at 2.06, O at 2.09, O at 2.13, O at 2.14 Å", "atoms_with_most_spin": [{"atom": "Ta105", "spin": 0.48}, {"atom": "Y78", "spin": 0.13, "from_the_added_atom_angstrom": 3.1, "bonds": "O at 2.18, O at 2.23, O at 2.24, O at 2.28, O at 2.31, O at 2.57 Å"}], "other_minima": [{"uncorrected_energy_over_this_in_hse06_ev": 0.21, "unpaired_electrons": 1}], "unpaired_electrons_tried_in_either_method": [1], "starts": {"HSE06": 2, "r²SCAN": 11}, "largest_force_ev_per_angstrom": 0.013, "relaxed_positions_of_atoms_that_moved_over_0.15_angstrom": {"O1": [4.29, 7.69, 1.25], "O4": [3.96, 10.3, 1.09], "O6": [5.92, 8.91, 7.09], "O13": [8.19, 5.84, 9.32], "O22": [4.18, 9.56, 9.98], "O26": [6.8, 2.08, 1.08], "O33": [5.82, 7.4, 10.21], "O38": [7.05, 8.36, 1.06], "O50": [6.47, 10.8, 0.41], "Y78": [8.09, 7.73, 10.51]}}, {"charge": "0", "unpaired_electrons": 0, "carriers": "on or beside the defect", "lowest_of_the_charges_tried_at_fermi_levels": "above 4.27 eV and below 4.55 eV", "formation_energy_in_r2scan_ev": 4.79, "bonds_of_the_added_Ta": "O at 1.97, O at 2.04, O at 2.05, O at 2.10, O at 2.15, Y at 3.86 Å", "other_minima": [{"uncorrected_energy_over_this_in_hse06_ev": 0.2, "unpaired_electrons": 2}, {"uncorrected_energy_over_this_in_hse06_ev": 0.53, "unpaired_electrons": 0}], "unpaired_electrons_tried_in_either_method": [0, 2], "starts": {"HSE06": 3, "r²SCAN": 14}, "largest_force_ev_per_angstrom": 0.018, "relaxed_positions_of_atoms_that_moved_over_0.15_angstrom": {"O1": [3.82, 7.54, 1.77], "O4": [4.24, 10.5, 0.88], "O8": [3.6, 8.39, 4.6], "O11": [6.43, 11.46, 6.12], "O12": [4.97, 10.92, 3.58], "O13": [8.15, 5.84, 9.29], "O16": [0.86, 6.45, 1.26], "O22": [4.19, 9.68, 9.87], "O24": [5.31, 3.39, 8.74], "O28": [2.98, 9.26, 7.47], "O33": [5.89, 7.56, 10.15], "O35": [9.6, 6.67, 3.4], "O38": [7.08, 8.5, 0.85], "O43": [6.2, 0.41, 8.94], "O58": [9.46, 6.64, 0.57], "Y64": [9.86, 3.37, 8.01], "Y69": [7.66, 6.66, 2.2], "Y70": [6.08, 5.21, 9.83], "Y76": [5.28, 0.68, 1.87], "Y78": [8.35, 7.76, 10.44], "Y81": [6.82, 2.15, 7.81], "Y84": [-0.52, 5.2, 2.26], "Y94": [3.47, 9.45, 2.63], "Ta105": [5.62, 9.36, -0.3]}}, {"charge": "−1", "unpaired_electrons": 1, "carriers": "on or beside the defect", "lowest_of_the_charges_tried_at_fermi_levels": "above 4.55 eV", "formation_energy_in_r2scan_ev": 8.58, "correction_included_in_hse06_ev": 0.09, "bonds_of_the_added_Ta": "O at 1.96, O at 2.11, O at 2.11, O at 2.25, O at 2.26, Y at 3.72 Å", "atoms_with_most_spin": [{"atom": "Ta105", "spin": 0.67}, {"atom": "Y78", "spin": 0.1, "from_the_added_atom_angstrom": 3.0, "bonds": "O at 2.17, O at 2.19, O at 2.25, O at 2.28, O at 2.44, O at 2.49 Å"}], "other_minima": [{"uncorrected_energy_over_this_in_hse06_ev": 0.5, "unpaired_electrons": 1}, {"uncorrected_energy_over_this_in_hse06_ev": 0.52, "unpaired_electrons": 3, "carriers": "some trapped elsewhere in the film"}], "unpaired_electrons_tried_in_either_method": [1, 3], "starts": {"HSE06": 3, "r²SCAN": 18}, "largest_force_ev_per_angstrom": 0.033, "relaxed_positions_of_atoms_that_moved_over_0.15_angstrom": {"O1": [3.84, 7.53, 1.77], "O4": [4.2, 10.54, 0.91], "O8": [3.6, 8.37, 4.6], "O11": [6.44, 11.43, 6.12], "O12": [4.97, 10.91, 3.59], "O13": [8.13, 5.86, 9.29], "O16": [0.87, 6.46, 1.27], "O20": [8.16, 2.85, 9.52], "O24": [5.31, 3.41, 8.74], "O28": [2.98, 9.24, 7.45], "O33": [5.83, 7.54, 10.15], "O38": [7.16, 8.44, 0.94], "O43": [6.18, 0.48, 8.93], "O58": [9.49, 6.61, 0.61], "Y64": [9.87, 3.37, 8.0], "Y69": [7.67, 6.66, 2.2], "Y70": [6.07, 5.23, 9.84], "Y76": [5.27, 0.67, 1.88], "Y78": [8.29, 7.8, 10.47], "Y81": [6.84, 2.18, 7.82], "Y84": [-0.53, 5.21, 2.24], "Y94": [3.48, 9.45, 2.62], "Ta105": [5.62, 9.4, -0.4]}}]}